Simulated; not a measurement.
{"formula": "LaAl", "space_group": "Cmcm", "property": "relaxed structure and formation energy", "method": {"name": "r²SCAN", "program": "dft", "known_error": "On alloys and other crystals with few anions or none in our tests, it missed measured formation enthalpies by 0.05 eV per atom and volumes by 1.5% on average."}, "notes": ["A learned potential took the relaxation's first steps, and DFT finished it. No distortion of lower symmetry was looked for, except any that an order of spins or orbitals brings, so the crystal may be unstable against one.", "The hull is built from a list of measured and predicted phases of these elements, in the same method. Most of those were relaxed by a learned potential and then loosely by DFT, which in a few left the potential's cell as it was.", "The states at the Fermi level are averaged over about 0.1 eV.", "A label such as Al1 counts that element's sites, in the structure's order.", "The formation energy is relative to double hcp La and fcc Al.", "The relaxed crystal is itself among the listed phases, one from the Materials Project."], "values": {"formation_energy_eV_per_atom": -0.466, "energy_above_hull_meV_per_atom": 0, "cohesive_energy_eV_per_atom": 4.23, "band_gap_eV": 0.0, "states_at_fermi_level_per_eV_per_atom": 0.35, "unenhanced_sommerfeld_coefficient_mJ_per_K2_per_mol_of_atoms": 0.82, "density_g_per_cm3": 5.18, "volume_Å3_per_atom": 26.57, "magnetic_order": "none", "dimensions_of_bonding": 3, "is_polar": false, "nearest_neighbours_Å": {"Al–Al": 2.75, "La–Al": 3.25}, "neighbours": {"La": "8 Al at 3.25 to 3.61 Å and 5 La (1 at 3.35, 2 at 3.47 and 2 at 3.84 Å)", "Al1": "4 Al (2 at 2.75 and 2 at 2.88 Å) and 8 La (4 at 3.43 and 4 at 3.61 Å) [icosahedron]", "Al2": "2 Al at 2.75 Å (63° apart) and 8 La (2 at 3.25, 2 at 3.28 and 4 at 3.34 Å)"}, "lowest_mixture_of_other_formulas": [{"formula": "La16Al13", "space_group": "P-62m", "share_of_atoms": 0.763, "formation_energy_eV_per_atom": -0.417, "structure_is_from": "the Materials Project"}, {"formula": "LaAl2", "space_group": "Fd-3m", "share_of_atoms": 0.237, "formation_energy_eV_per_atom": -0.541, "structure_is_from": "the Materials Project"}], "energy_above_that_mixture_meV_per_atom": -20}, "measured": ["The measured Sommerfeld coefficient is 2 mJ/K² per mole of formula units, from the low-temperature heat capacity, on a single crystal (Das and Thamizhavel, arXiv:1409.6079, 2014).", "Measured: density 5.145 g/cm³ (X-ray density)."], "structure": {"cell": {"a": 9.473, "b": 7.794, "c": 5.757}, "sites": [["La", "8g", 0.1768, 0.3374, 0.25], ["Al", "4a", 0, 0, 0], ["Al", "4c", 0, 0.6991, 0.25]], "relaxed_in": "r²SCAN", "before_relaxation": {"source": "a calculated one from the Materials Project", "space_group": "Cmcm", "cell": {"a": 9.471, "b": 7.795, "c": 5.742}, "sites": [["La", "8g", 0.1774, 0.3357, 0.25], ["Al", "4a", 0, 0, 0], ["Al", "4c", 0, 0.6983, 0.25]]}}, "notes_on_the_results": {"notes": ["Another structure of this formula, one built by analogy with a form of PrAl, in space group Pbcm, lies 4 meV per atom above the crystal, which counts as a tie, and has nearly the same volume.", "No lower state came from starting with parallel spins."]}, "run_times": {"relaxation_and_ground_state": ["r²SCAN single point, 5 runs (8 atoms): from 5 s (150 k-points, light settings) to 36 s (150 k-points, spin-polarised, light settings) on 4 vCPUs, summing to 92 s.", "r²SCAN relaxation (8 atoms, 180 k-points, 5 steps): 19 s on 16 vCPUs (Intel Xeon).", "r²SCAN single point with band energies (8 atoms, 200 k-points, bands at 197 k-points): 11 s on 16 vCPUs (AMD EPYC).", "Together these used 14 vCPU-minutes."]}}